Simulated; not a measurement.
{"material": "amorphous Zr₀.₆La₀.₄O₁.₁N₀.₄₇ on GaN", "family": "amorphous insulators on GaN and silicon carbide", "design": {"channel": "GaN", "host": "Zr", "guest": "La", "share": 0.4, "nitrogen": 0.3}, "what": "one periodic stack of amorphous Zr₀.₆La₀.₄O₁.₁N₀.₄₇ and GaN(0001), with two interfaces", "formula": "Ga120La16Zr24H18N142O48", "method": "Quenched from the melt with the learned potential PET-MAD, and partly relaxed in r²SCAN with the channel's inner planes held. The barriers use this stack's line-up, HSE06 edges for the channel, and dielectric-dependent PBE0 edges for the vibrating glass. The channel is two mirrored halves, whose backs are capped with hydrogen and face each other across a gap.", "check_against_measurements": {"summary": "Barriers for holes were compared with 18 photoemission values from three groups, mostly of simple oxides on GaN. A change of insulator within one group's values was 0.63 eV off, against 1.03 eV for predicting no change, but among the metal oxides alone it was hardly better than predicting no change. Barriers for electrons failed the same check (1.6 eV off, no better than no change), and oxynitrides, the interface's own dipole and the other properties are unchecked.", "properties": {"barrier for holes": {"bar": "missed, with an error in a change of 0.63 eV, where 0.5 was allowed and predicting no change gives 1.03", "least_change_taken_as_resolved": "0.65 eV"}}, "failed": {"barrier for electrons": "an error in a change of 1.63 eV, against a bar of 0.50 and 1.60 for predicting no change"}}, "known_limit": "Against 12 measured cases on GaN and SiC, ten of this method's conduction edges were within about 0.8 eV, as often high as low. MgO's was about 3 eV too low, and that of an oxide of Al and Ti 1.5 eV too high. So a change in the barrier for electrons between insulators was no better than predicting none.", "caveats": ["By our own rule, a cell is partly crystallised if its cations' strongest Bragg peak is over half a perfect crystal's. Glassy ones have 0.15 to 0.4 of it, and some lie between.", "The hybrid's gaps of these glasses can miss those of real films by about 2 eV either way. Silica's is 9.9 eV against a measured 8.9 (Afanas'ev and Stesmans, 2000), and MgO's barriers on GaN are 2.3 eV for holes and 0.1 for electrons, against a measured 1.2 and 2.8 (Supardan and colleagues, 2019)."], "against_photoemission": "This very pair wasn't compared. In the check's ZrO₂ on GaN, the insulator's conduction edge over the channel's valence edge is 0.32 eV below one group's measured value, and the barrier for holes is 0.75 eV above one group's measured value. Nitrogen moves the valence edge, and this design may miss by another amount.", "quench_ps": 13.8, "partly_crystallised": false, "strongest_bragg_peak_of_the_cations": 0.26, "barriers_ev": {"electrons": 0.931, "holes": -0.077}, "r2scan_gap_at_one_k_point_ev": 1.68, "largest_force_left_ev_angstrom": 0.183, "structure_from_learned_potential": {"lattice_angstrom": [[9.567, 5.524, 0.0], [-9.567, 5.524, 0.0], [0.0, 0.0, 46.281]], "sites_fractional": [["Ga", 0.0041, 0.5101, 0.6083], ["Ga", 0.1678, 0.8338, 0.5966], ["Ga", 0.0, 0.0026, 0.6088], ["Ga", 0.1729, 0.3405, 0.6078], ["Ga", 0.339, 0.6724, 0.6047], ["Ga", 0.3386, 0.1765, 0.6068], ["Ga", 0.5078, 0.5097, 0.6075], ["Ga", 0.6651, 0.846, 0.608], ["Ga", 0.4984, 0.0042, 0.607], ["Ga", 0.6729, 0.3371, 0.6095], ["Ga", 0.8363, 0.6686, 0.6082], ["Ga", 0.8333, 0.1725, 0.5978], ["N", 0.1714, 0.6691, 0.5904], ["N", 0.3335, 0.0067, 0.5923], ["N", 0.1678, 0.17, 0.5934], ["N", 0.3385, 0.5046, 0.5923], ["N", 0.5015, 0.8416, 0.5917], ["N", 0.5069, 0.3403, 0.5936], ["N", 0.6727, 0.6793, 0.5943], ["N", 0.8358, 0.0046, 0.5924], ["N", 0.6636, 0.1675, 0.5917], ["N", 0.8357, 0.5035, 0.5928], ["N", 0.0003, 0.8362, 0.5925], ["N", 0.0038, 0.3403, 0.5932], ["Ga", 0.1671, 0.6645, 0.5485], ["Ga", 0.3356, 0.0032, 0.5491], ["Ga", 0.1668, 0.167, 0.551], ["Ga", 0.3346, 0.5001, 0.5503], ["Ga", 0.5007, 0.8345, 0.55], ["Ga", 0.5017, 0.335, 0.551], ["Ga", 0.6672, 0.6681, 0.5512], ["Ga", 0.8334, 0.9983, 0.5496], ["Ga", 0.6643, 0.1672, 0.5493], ["Ga", 0.8333, 0.5001, 0.551], ["Ga", 0.9971, 0.8332, 0.5495], ["Ga", 0.0031, 0.3364, 0.5498], ["N", 0.0, 0.5, 0.5363], ["N", 0.1667, 0.8333, 0.5363], ["N", 0.0, 0.0, 0.5363], ["N", 0.1667, 0.3333, 0.5363], ["N", 0.3333, 0.6667, 0.5363], ["N", 0.3333, 0.1667, 0.5363], ["N", 0.5, 0.5, 0.5363], ["N", 0.6667, 0.8333, 0.5363], ["N", 0.5, 0.0, 0.5363], ["N", 0.6667, 0.3333, 0.5363], ["N", 0.8333, 0.6667, 0.5363], ["N", 0.8333, 0.1667, 0.5363], ["Ga", 0.0, 0.5, 0.494], ["Ga", 0.1667, 0.8333, 0.494], ["Ga", 0.0, 0.0, 0.494], ["Ga", 0.1667, 0.3333, 0.494], ["Ga", 0.3333, 0.6667, 0.494], ["Ga", 0.3333, 0.1667, 0.494], ["Ga", 0.5, 0.5, 0.494], ["Ga", 0.6667, 0.8333, 0.494], ["Ga", 0.5, 0.0, 0.494], ["Ga", 0.6667, 0.3333, 0.494], ["Ga", 0.8333, 0.6667, 0.494], ["Ga", 0.8333, 0.1667, 0.494], ["N", 0.1667, 0.6667, 0.4802], ["N", 0.3333, 1.0, 0.4802], ["N", 0.1667, 0.1667, 0.4802], ["N", 0.3333, 0.5, 0.4802], ["N", 0.5, 0.8333, 0.4802], ["N", 0.5, 0.3333, 0.4802], ["N", 0.6667, 0.6667, 0.4802], ["N", 0.8333, 1.0, 0.4802], ["N", 0.6667, 0.1667, 0.4802], ["N", 0.8333, 0.5, 0.4802], ["N", 0.0, 0.8333, 0.4802], ["N", 1.0, 0.3333, 0.4802], ["Ga", 0.1667, 0.6667, 0.4379], ["Ga", 0.3333, 1.0, 0.4379], ["Ga", 0.1667, 0.1667, 0.4379], ["Ga", 0.3333, 0.5, 0.4379], ["Ga", 0.5, 0.8333, 0.4379], ["Ga", 0.5, 0.3333, 0.4379], ["Ga", 0.6667, 0.6667, 0.4379], ["Ga", 0.8333, 1.0, 0.4379], ["Ga", 0.6667, 0.1667, 0.4379], ["Ga", 0.8333, 0.5, 0.4379], ["Ga", 0.0, 0.8333, 0.4379], ["Ga", 1.0, 0.3333, 0.4379], ["N", 0.0, 0.5, 0.4241], ["N", 0.1667, 0.8333, 0.4241], ["N", 0.0, 0.0, 0.4241], ["N", 0.1667, 0.3333, 0.4241], ["N", 0.3333, 0.6667, 0.4241], ["N", 0.3333, 0.1667, 0.4241], ["N", 0.5, 0.5, 0.4241], ["N", 0.6667, 0.8333, 0.4241], ["N", 0.5, 0.0, 0.4241], ["N", 0.6667, 0.3333, 0.4241], ["N", 0.8333, 0.6667, 0.4241], ["N", 0.8333, 0.1667, 0.4241], ["Ga", 0.0, 0.5, 0.3818], ["Ga", 0.1667, 0.8333, 0.3818], ["Ga", 0.0, 0.0, 0.3818], ["Ga", 0.1667, 0.3333, 0.3818], ["Ga", 0.3333, 0.6667, 0.3818], ["Ga", 0.3333, 0.1667, 0.3818], ["Ga", 0.5, 0.5, 0.3818], ["Ga", 0.6667, 0.8333, 0.3818], ["Ga", 0.5, 0.0, 0.3818], ["Ga", 0.6667, 0.3333, 0.3818], ["Ga", 0.8333, 0.6667, 0.3818], ["Ga", 0.8333, 0.1667, 0.3818], ["N", 0.1667, 0.6667, 0.3679], ["N", 0.3333, 1.0, 0.3679], ["N", 0.1667, 0.1667, 0.3679], ["N", 0.3333, 0.5, 0.3679], ["N", 0.5, 0.8333, 0.3679], ["N", 0.5, 0.3333, 0.3679], ["N", 0.6667, 0.6667, 0.3679], ["N", 0.8333, 1.0, 0.3679], ["N", 0.6667, 0.1667, 0.3679], ["N", 0.8333, 0.5, 0.3679], ["N", 0.0, 0.8333, 0.3679], ["N", 1.0, 0.3333, 0.3679], ["H", 0.3333, 1.0, 0.3459], ["H", 0.1667, 0.1667, 0.3459], ["H", 0.3333, 0.5, 0.3459], ["H", 0.5, 0.8333, 0.3459], ["H", 0.6667, 0.6667, 0.3459], ["H", 0.6667, 0.1667, 0.3459], ["H", 0.8333, 0.5, 0.3459], ["H", 0.0, 0.8333, 0.3459], ["H", 1.0, 0.3333, 0.3459], ["Ga", 0.9997, 0.4942, 0.9997], ["Ga", 0.1603, 0.8358, 0.0015], ["Ga", 0.0024, 0.0021, 0.0028], ["Ga", 0.17, 0.3325, 0.9977], ["Ga", 0.3477, 0.6653, 0.9984], ["Ga", 0.335, 0.1648, 0.9994], ["Ga", 0.4987, 0.4944, 0.0039], ["Ga", 0.6803, 0.8243, 0.9956], ["Ga", 0.4919, 0.9882, 0.998], ["Ga", 0.6633, 0.3228, 0.9975], ["Ga", 0.8308, 0.6549, 0.0063], ["Ga", 0.823, 0.1503, 0.9992], ["N", 0.1721, 0.667, 0.0113], ["N", 0.3307, 0.9966, 0.0139], ["N", 0.1707, 0.1688, 0.0136], ["N", 0.3308, 0.4959, 0.0144], ["N", 0.5113, 0.8309, 0.0121], ["N", 0.5018, 0.3274, 0.0142], ["N", 0.6654, 0.6614, 0.0156], ["N", 0.8324, 0.9931, 0.0143], ["N", 0.6599, 0.1575, 0.0129], ["N", 0.8318, 0.4856, 0.0147], ["N", 0.9952, 0.8306, 0.0159], ["N", 0.9969, 0.3236, 0.0112], ["Ga", 0.1681, 0.6668, 0.0552], ["Ga", 0.334, 0.0002, 0.056], ["Ga", 0.1682, 0.1681, 0.056], ["Ga", 0.3321, 0.4996, 0.0564], ["Ga", 0.5025, 0.8335, 0.0549], ["Ga", 0.5008, 0.3319, 0.0563], ["Ga", 0.6659, 0.6678, 0.0571], ["Ga", 0.8319, 0.9985, 0.0561], ["Ga", 0.6655, 0.1656, 0.0553], ["Ga", 0.8327, 0.496, 0.0568], ["Ga", 0.0003, 0.8339, 0.0576], ["Ga", 0.9996, 0.3312, 0.055], ["N", 0.0, 0.5, 0.0699], ["N", 0.1667, 0.8333, 0.0699], ["N", 0.0, 0.0, 0.0699], ["N", 0.1667, 0.3333, 0.0699], ["N", 0.3333, 0.6667, 0.0699], ["N", 0.3333, 0.1667, 0.0699], ["N", 0.5, 0.5, 0.0699], ["N", 0.6667, 0.8333, 0.0699], ["N", 0.5, 0.0, 0.0699], ["N", 0.6667, 0.3333, 0.0699], ["N", 0.8333, 0.6667, 0.0699], ["N", 0.8333, 0.1667, 0.0699], ["Ga", 0.0, 0.5, 0.1122], ["Ga", 0.1667, 0.8333, 0.1122], ["Ga", 0.0, 0.0, 0.1122], ["Ga", 0.1667, 0.3333, 0.1122], ["Ga", 0.3333, 0.6667, 0.1122], ["Ga", 0.3333, 0.1667, 0.1122], ["Ga", 0.5, 0.5, 0.1122], ["Ga", 0.6667, 0.8333, 0.1122], ["Ga", 0.5, 0.0, 0.1122], ["Ga", 0.6667, 0.3333, 0.1122], ["Ga", 0.8333, 0.6667, 0.1122], ["Ga", 0.8333, 0.1667, 0.1122], ["N", 0.1667, 0.6667, 0.1261], ["N", 0.3333, 1.0, 0.1261], ["N", 0.1667, 0.1667, 0.1261], ["N", 0.3333, 0.5, 0.1261], ["N", 0.5, 0.8333, 0.1261], ["N", 0.5, 0.3333, 0.1261], ["N", 0.6667, 0.6667, 0.1261], ["N", 0.8333, 1.0, 0.1261], ["N", 0.6667, 0.1667, 0.1261], ["N", 0.8333, 0.5, 0.1261], ["N", 0.0, 0.8333, 0.1261], ["N", 1.0, 0.3333, 0.1261], ["Ga", 0.1667, 0.6667, 0.1684], ["Ga", 0.3333, 1.0, 0.1684], ["Ga", 0.1667, 0.1667, 0.1684], ["Ga", 0.3333, 0.5, 0.1684], ["Ga", 0.5, 0.8333, 0.1684], ["Ga", 0.5, 0.3333, 0.1684], ["Ga", 0.6667, 0.6667, 0.1684], ["Ga", 0.8333, 1.0, 0.1684], ["Ga", 0.6667, 0.1667, 0.1684], ["Ga", 0.8333, 0.5, 0.1684], ["Ga", 0.0, 0.8333, 0.1684], ["Ga", 1.0, 0.3333, 0.1684], ["N", 0.0, 0.5, 0.1822], ["N", 0.1667, 0.8333, 0.1822], ["N", 0.0, 0.0, 0.1822], ["N", 0.1667, 0.3333, 0.1822], ["N", 0.3333, 0.6667, 0.1822], ["N", 0.3333, 0.1667, 0.1822], ["N", 0.5, 0.5, 0.1822], ["N", 0.6667, 0.8333, 0.1822], ["N", 0.5, 0.0, 0.1822], ["N", 0.6667, 0.3333, 0.1822], ["N", 0.8333, 0.6667, 0.1822], ["N", 0.8333, 0.1667, 0.1822], ["Ga", 0.0, 0.5, 0.2245], ["Ga", 0.1667, 0.8333, 0.2245], ["Ga", 0.0, 0.0, 0.2245], ["Ga", 0.1667, 0.3333, 0.2245], ["Ga", 0.3333, 0.6667, 0.2245], ["Ga", 0.3333, 0.1667, 0.2245], ["Ga", 0.5, 0.5, 0.2245], ["Ga", 0.6667, 0.8333, 0.2245], ["Ga", 0.5, 0.0, 0.2245], ["Ga", 0.6667, 0.3333, 0.2245], ["Ga", 0.8333, 0.6667, 0.2245], ["Ga", 0.8333, 0.1667, 0.2245], ["N", 0.1667, 0.6667, 0.2383], ["N", 0.3333, 1.0, 0.2383], ["N", 0.1667, 0.1667, 0.2383], ["N", 0.3333, 0.5, 0.2383], ["N", 0.5, 0.8333, 0.2383], ["N", 0.5, 0.3333, 0.2383], ["N", 0.6667, 0.6667, 0.2383], ["N", 0.8333, 1.0, 0.2383], ["N", 0.6667, 0.1667, 0.2383], ["N", 0.8333, 0.5, 0.2383], ["N", 0.0, 0.8333, 0.2383], ["N", 1.0, 0.3333, 0.2383], ["H", 0.3333, 1.0, 0.2603], ["H", 0.1667, 0.1667, 0.2603], ["H", 0.3333, 0.5, 0.2603], ["H", 0.5, 0.8333, 0.2603], ["H", 0.6667, 0.6667, 0.2603], ["H", 0.6667, 0.1667, 0.2603], ["H", 0.8333, 0.5, 0.2603], ["H", 0.0, 0.8333, 0.2603], ["H", 1.0, 0.3333, 0.2603], ["O", 0.519, 0.5187, 0.6478], ["Zr", 0.4732, 0.8566, 0.6743], ["Zr", 0.6096, 0.9207, 0.938], ["Zr", 0.4787, 0.1243, 0.934], ["La", 0.3127, 0.9175, 0.7403], ["La", 0.7134, 0.7245, 0.8791], ["N", 0.677, 0.7348, 0.7963], ["La", 0.0584, 0.3039, 0.8649], ["O", 0.02, 0.5071, 0.9589], ["O", 0.7816, 0.1074, 0.96], ["O", 0.0105, 0.1826, 0.8137], ["Zr", 0.1952, 0.54, 0.6693], ["Zr", 0.1899, 0.6932, 0.9489], ["O", 0.0144, 0.0057, 0.9625], ["O", 0.3377, 0.1624, 0.9593], ["N", 0.1865, 0.3567, 0.6486], ["N", 0.7227, 0.8187, 0.9537], ["O", 0.2192, 0.5556, 0.7566], ["N", 0.0478, 0.5529, 0.6469], ["O", 0.7889, 0.9262, 0.8501], ["Zr", 0.0269, 0.4493, 0.7366], ["O", 0.9163, 0.4481, 0.8833], ["N", 0.7456, 0.0082, 0.7892], ["N", 0.2679, 0.4651, 0.8921], ["O", 0.9202, 0.5437, 0.7346], ["N", 0.2922, 0.7093, 0.7013], ["N", 0.984, 0.9861, 0.6491], ["O", 0.4999, 0.4936, 0.9641], ["N", 0.36, 0.6614, 0.8201], ["O", 0.5765, 0.8, 0.7055], ["La", 0.0662, 0.7427, 0.8106], ["O", 0.7558, 0.6712, 0.719], ["O", 0.3493, 0.1804, 0.6479], ["La", 0.8511, 0.2923, 0.9295], ["O", 0.8232, 0.6315, 0.9669], ["O", 0.357, 0.6916, 0.6443], ["La", 0.1651, 0.1455, 0.9287], ["O", 0.17, 0.6826, 0.9073], ["N", 0.6299, 0.1016, 0.9092], ["N", 0.0275, 0.88, 0.9019], ["O", 0.1661, 0.171, 0.8717], ["O", 0.1672, 0.7967, 0.8581], ["O", 0.3601, 0.361, 0.8165], ["Zr", 0.3605, 0.3631, 0.6694], ["O", 0.8179, 0.6248, 0.9129], ["Zr", 0.3668, 0.3262, 0.7352], ["Zr", 0.8702, 0.9437, 0.8092], ["O", 0.6184, 0.1728, 0.7871], ["N", 0.497, 0.0086, 0.7042], ["Zr", 0.5469, 0.1865, 0.6774], ["O", 0.1164, 0.9143, 0.7162], ["O", 0.8956, 0.1556, 0.8938], ["N", 0.5813, 0.8332, 0.8957], ["O", 0.559, 0.5739, 0.8485], ["O", 0.7581, 0.2083, 0.8424], ["O", 0.8851, 0.6372, 0.8509], ["La", 0.3505, 0.7136, 0.8694], ["O", 0.3676, 0.1501, 0.7521], ["O", 0.6524, 0.8831, 0.6475], ["Zr", 0.8507, 0.213, 0.7985], ["O", 0.5273, 0.4871, 0.9093], ["Zr", 0.9115, 0.8134, 0.9442], ["La", 0.8576, 0.4953, 0.6777], ["N", 0.4541, 0.957, 0.9572], ["Zr", 0.3977, 0.6508, 0.7275], ["La", 0.6883, 0.0307, 0.7361], ["Zr", 0.0009, 0.6808, 0.8886], ["La", 0.2337, 0.1183, 0.7969], ["Zr", 0.5404, 0.8185, 0.8014], ["O", 0.1974, 0.3431, 0.9567], ["O", 0.1641, 0.1618, 0.696], ["La", 0.4146, 0.3464, 0.8679], ["O", 0.7093, 0.2774, 0.7076], ["N", 0.5166, 0.4643, 0.763], ["La", 0.1619, 0.9697, 0.6684], ["O", 0.0576, 0.9416, 0.8295], ["O", 0.8443, 0.6665, 0.6479], ["Zr", 0.5816, 0.509, 0.8081], ["O", 0.4706, 0.3017, 0.6995], ["O", 0.0224, 0.3935, 0.6959], ["N", 0.9592, 0.8988, 0.7705], ["N", 0.65, 0.3135, 0.954], ["Zr", 0.5487, 0.1452, 0.827], ["O", 0.3407, 0.1107, 0.901], ["O", 0.788, 0.5568, 0.788], ["Zr", 0.6562, 0.4949, 0.942], ["Zr", 0.7848, 0.7028, 0.761], ["Zr", 0.1777, 0.9917, 0.8681], ["La", 0.2228, 0.4513, 0.7988], ["Zr", 0.8259, 0.4307, 0.8444], ["O", 0.4656, 0.0034, 0.6464], ["Zr", 0.3583, 0.5044, 0.9334], ["O", 0.5336, 0.9504, 0.8399], ["O", 0.3552, 0.1052, 0.8395], ["O", 0.9839, 0.4415, 0.819], ["Zr", 0.6934, 0.026, 0.874], ["O", 0.8805, 0.0231, 0.7137], ["O", 0.2454, 0.9091, 0.7884], ["La", 0.735, 0.758, 0.6753], ["O", 0.4797, 0.8276, 0.7603], ["N", 0.3577, 0.6637, 0.956], ["N", 0.6185, 0.3576, 0.8347], ["N", 0.8819, 0.2816, 0.7578], ["La", 0.9755, 0.1714, 0.6714], ["N", 0.6945, 0.3106, 0.6484], ["O", 0.113, 0.8184, 0.9615], ["La", 0.6827, 0.3547, 0.7512], ["N", 0.3433, 0.469, 0.7053], ["O", 0.1696, 0.225, 0.7565], ["Zr", 0.0493, 0.0389, 0.7334]]}, "structure_after_r2scan": {"lattice_angstrom": [[9.567, 5.524, 0.0], [-9.567, 5.524, 0.0], [0.0, 0.0, 46.281]], "sites_fractional": [["Ga", 0.0032, 0.5105, 0.6082], ["Ga", 0.1667, 0.832, 0.5976], ["Ga", 0.9995, 0.0033, 0.609], ["Ga", 0.1728, 0.3406, 0.608], ["Ga", 0.3393, 0.6725, 0.6043], ["Ga", 0.3388, 0.1763, 0.6071], ["Ga", 0.506, 0.5081, 0.6073], ["Ga", 0.6645, 0.843, 0.6089], ["Ga", 0.4985, 0.0034, 0.6069], ["Ga", 0.6714, 0.3362, 0.6098], ["Ga", 0.8335, 0.6684, 0.6093], ["Ga", 0.8316, 0.1722, 0.5988], ["N", 0.1717, 0.669, 0.5902], ["N", 0.3327, 0.0054, 0.5924], ["N", 0.1682, 0.1703, 0.5934], ["N", 0.3379, 0.5045, 0.592], ["N", 0.5028, 0.8415, 0.5917], ["N", 0.5059, 0.3395, 0.5932], ["N", 0.6714, 0.6779, 0.5941], ["N", 0.8341, 0.0042, 0.5928], ["N", 0.6628, 0.1676, 0.5916], ["N", 0.8344, 0.5045, 0.5931], ["N", 0.9995, 0.8352, 0.5929], ["N", 0.0025, 0.3398, 0.5932], ["Ga", 0.1671, 0.6648, 0.5487], ["Ga", 0.3352, 0.003, 0.5495], ["Ga", 0.167, 0.1672, 0.5512], ["Ga", 0.3345, 0.5, 0.5504], ["Ga", 0.5012, 0.8347, 0.5502], ["Ga", 0.5017, 0.3349, 0.5511], ["Ga", 0.6672, 0.6681, 0.5515], ["Ga", 0.833, 0.9984, 0.5501], ["Ga", 0.6644, 0.1673, 0.5495], ["Ga", 0.8329, 0.5005, 0.5513], ["Ga", 0.9969, 0.8329, 0.55], ["Ga", 0.0027, 0.3362, 0.5501], ["N", 0.0, 0.5, 0.5363], ["N", 0.1667, 0.8333, 0.5363], ["N", 0.0, 0.0, 0.5363], ["N", 0.1667, 0.3333, 0.5363], ["N", 0.3333, 0.6667, 0.5363], ["N", 0.3333, 0.1667, 0.5363], ["N", 0.5, 0.5, 0.5363], ["N", 0.6667, 0.8333, 0.5363], ["N", 0.5, 0.0, 0.5363], ["N", 0.6667, 0.3333, 0.5363], ["N", 0.8333, 0.6667, 0.5363], ["N", 0.8333, 0.1667, 0.5363], ["Ga", 0.0, 0.5, 0.494], ["Ga", 0.1667, 0.8333, 0.494], ["Ga", 0.0, 0.0, 0.494], ["Ga", 0.1667, 0.3333, 0.494], ["Ga", 0.3333, 0.6667, 0.494], ["Ga", 0.3333, 0.1667, 0.494], ["Ga", 0.5, 0.5, 0.494], ["Ga", 0.6667, 0.8333, 0.494], ["Ga", 0.5, 0.0, 0.494], ["Ga", 0.6667, 0.3333, 0.494], ["Ga", 0.8333, 0.6667, 0.494], ["Ga", 0.8333, 0.1667, 0.494], ["N", 0.1667, 0.6667, 0.4802], ["N", 0.3333, 1.0, 0.4802], ["N", 0.1667, 0.1667, 0.4802], ["N", 0.3333, 0.5, 0.4802], ["N", 0.5, 0.8333, 0.4802], ["N", 0.5, 0.3333, 0.4802], ["N", 0.6667, 0.6667, 0.4802], ["N", 0.8333, 1.0, 0.4802], ["N", 0.6667, 0.1667, 0.4802], ["N", 0.8333, 0.5, 0.4802], ["N", 0.0, 0.8333, 0.4802], ["N", 1.0, 0.3333, 0.4802], ["Ga", 0.1667, 0.6667, 0.4379], ["Ga", 0.3333, 1.0, 0.4379], ["Ga", 0.1667, 0.1667, 0.4379], ["Ga", 0.3333, 0.5, 0.4379], ["Ga", 0.5, 0.8333, 0.4379], ["Ga", 0.5, 0.3333, 0.4379], ["Ga", 0.6667, 0.6667, 0.4379], ["Ga", 0.8333, 1.0, 0.4379], ["Ga", 0.6667, 0.1667, 0.4379], ["Ga", 0.8333, 0.5, 0.4379], ["Ga", 0.0, 0.8333, 0.4379], ["Ga", 1.0, 0.3333, 0.4379], ["N", 0.0, 0.5, 0.4241], ["N", 0.1667, 0.8333, 0.4241], ["N", 0.0, 0.0, 0.4241], ["N", 0.1667, 0.3333, 0.4241], ["N", 0.3333, 0.6667, 0.4241], ["N", 0.3333, 0.1667, 0.4241], ["N", 0.5, 0.5, 0.4241], ["N", 0.6667, 0.8333, 0.4241], ["N", 0.5, 0.0, 0.4241], ["N", 0.6667, 0.3333, 0.4241], ["N", 0.8333, 0.6667, 0.4241], ["N", 0.8333, 0.1667, 0.4241], ["Ga", 0.0, 0.5, 0.3818], ["Ga", 0.1667, 0.8333, 0.3818], ["Ga", 0.0, 0.0, 0.3818], ["Ga", 0.1667, 0.3333, 0.3818], ["Ga", 0.3333, 0.6667, 0.3818], ["Ga", 0.3333, 0.1667, 0.3818], ["Ga", 0.5, 0.5, 0.3818], ["Ga", 0.6667, 0.8333, 0.3818], ["Ga", 0.5, 0.0, 0.3818], ["Ga", 0.6667, 0.3333, 0.3818], ["Ga", 0.8333, 0.6667, 0.3818], ["Ga", 0.8333, 0.1667, 0.3818], ["N", 0.1667, 0.6667, 0.3679], ["N", 0.3333, 1.0, 0.3679], ["N", 0.1667, 0.1667, 0.3679], ["N", 0.3333, 0.5, 0.3679], ["N", 0.5, 0.8333, 0.3679], ["N", 0.5, 0.3333, 0.3679], ["N", 0.6667, 0.6667, 0.3679], ["N", 0.8333, 1.0, 0.3679], ["N", 0.6667, 0.1667, 0.3679], ["N", 0.8333, 0.5, 0.3679], ["N", 0.0, 0.8333, 0.3679], ["N", 1.0, 0.3333, 0.3679], ["H", 0.3333, 1.0, 0.3459], ["H", 0.1667, 0.1667, 0.3459], ["H", 0.3333, 0.5, 0.3459], ["H", 0.5, 0.8333, 0.3459], ["H", 0.6667, 0.6667, 0.3459], ["H", 0.6667, 0.1667, 0.3459], ["H", 0.8333, 0.5, 0.3459], ["H", 0.0, 0.8333, 0.3459], ["H", 1.0, 0.3333, 0.3459], ["Ga", 0.002, 0.4974, 0.9987], ["Ga", 0.1589, 0.8365, 0.0015], ["Ga", 0.0015, 0.003, 0.0027], ["Ga", 0.169, 0.3332, 0.9979], ["Ga", 0.3492, 0.6672, 0.9981], ["Ga", 0.3341, 0.1655, 0.9996], ["Ga", 0.4982, 0.4949, 0.0038], ["Ga", 0.6799, 0.8254, 0.9958], ["Ga", 0.4892, 0.9891, 0.9979], ["Ga", 0.6625, 0.3235, 0.9973], ["Ga", 0.83, 0.6557, 0.0061], ["Ga", 0.8204, 0.1501, 0.9991], ["N", 0.1733, 0.6689, 0.0115], ["N", 0.3287, 0.9973, 0.0143], ["N", 0.1699, 0.1697, 0.0138], ["N", 0.3306, 0.497, 0.0143], ["N", 0.5112, 0.833, 0.0123], ["N", 0.5015, 0.3284, 0.0143], ["N", 0.6648, 0.6619, 0.0157], ["N", 0.8321, 0.9944, 0.0144], ["N", 0.658, 0.1583, 0.013], ["N", 0.833, 0.4871, 0.0144], ["N", 0.9939, 0.8313, 0.0159], ["N", 0.996, 0.3249, 0.0111], ["Ga", 0.1684, 0.6671, 0.055], ["Ga", 0.3338, 0.0003, 0.056], ["Ga", 0.1681, 0.1682, 0.056], ["Ga", 0.332, 0.4998, 0.0562], ["Ga", 0.5026, 0.8339, 0.0547], ["Ga", 0.5008, 0.332, 0.0561], ["Ga", 0.6658, 0.6678, 0.057], ["Ga", 0.8319, 0.9987, 0.056], ["Ga", 0.665, 0.1657, 0.0551], ["Ga", 0.8328, 0.496, 0.0563], ["Ga", 0.0, 0.834, 0.0574], ["Ga", 0.9993, 0.3314, 0.0547], ["N", 0.0, 0.5, 0.0699], ["N", 0.1667, 0.8333, 0.0699], ["N", 0.0, 0.0, 0.0699], ["N", 0.1667, 0.3333, 0.0699], ["N", 0.3333, 0.6667, 0.0699], ["N", 0.3333, 0.1667, 0.0699], ["N", 0.5, 0.5, 0.0699], ["N", 0.6667, 0.8333, 0.0699], ["N", 0.5, 0.0, 0.0699], ["N", 0.6667, 0.3333, 0.0699], ["N", 0.8333, 0.6667, 0.0699], ["N", 0.8333, 0.1667, 0.0699], ["Ga", 0.0, 0.5, 0.1122], ["Ga", 0.1667, 0.8333, 0.1122], ["Ga", 0.0, 0.0, 0.1122], ["Ga", 0.1667, 0.3333, 0.1122], ["Ga", 0.3333, 0.6667, 0.1122], ["Ga", 0.3333, 0.1667, 0.1122], ["Ga", 0.5, 0.5, 0.1122], ["Ga", 0.6667, 0.8333, 0.1122], ["Ga", 0.5, 0.0, 0.1122], ["Ga", 0.6667, 0.3333, 0.1122], ["Ga", 0.8333, 0.6667, 0.1122], ["Ga", 0.8333, 0.1667, 0.1122], ["N", 0.1667, 0.6667, 0.1261], ["N", 0.3333, 1.0, 0.1261], ["N", 0.1667, 0.1667, 0.1261], ["N", 0.3333, 0.5, 0.1261], ["N", 0.5, 0.8333, 0.1261], ["N", 0.5, 0.3333, 0.1261], ["N", 0.6667, 0.6667, 0.1261], ["N", 0.8333, 1.0, 0.1261], ["N", 0.6667, 0.1667, 0.1261], ["N", 0.8333, 0.5, 0.1261], ["N", 0.0, 0.8333, 0.1261], ["N", 1.0, 0.3333, 0.1261], ["Ga", 0.1667, 0.6667, 0.1684], ["Ga", 0.3333, 1.0, 0.1684], ["Ga", 0.1667, 0.1667, 0.1684], ["Ga", 0.3333, 0.5, 0.1684], ["Ga", 0.5, 0.8333, 0.1684], ["Ga", 0.5, 0.3333, 0.1684], ["Ga", 0.6667, 0.6667, 0.1684], ["Ga", 0.8333, 1.0, 0.1684], ["Ga", 0.6667, 0.1667, 0.1684], ["Ga", 0.8333, 0.5, 0.1684], ["Ga", 0.0, 0.8333, 0.1684], ["Ga", 1.0, 0.3333, 0.1684], ["N", 0.0, 0.5, 0.1822], ["N", 0.1667, 0.8333, 0.1822], ["N", 0.0, 0.0, 0.1822], ["N", 0.1667, 0.3333, 0.1822], ["N", 0.3333, 0.6667, 0.1822], ["N", 0.3333, 0.1667, 0.1822], ["N", 0.5, 0.5, 0.1822], ["N", 0.6667, 0.8333, 0.1822], ["N", 0.5, 0.0, 0.1822], ["N", 0.6667, 0.3333, 0.1822], ["N", 0.8333, 0.6667, 0.1822], ["N", 0.8333, 0.1667, 0.1822], ["Ga", 0.0, 0.5, 0.2245], ["Ga", 0.1667, 0.8333, 0.2245], ["Ga", 0.0, 0.0, 0.2245], ["Ga", 0.1667, 0.3333, 0.2245], ["Ga", 0.3333, 0.6667, 0.2245], ["Ga", 0.3333, 0.1667, 0.2245], ["Ga", 0.5, 0.5, 0.2245], ["Ga", 0.6667, 0.8333, 0.2245], ["Ga", 0.5, 0.0, 0.2245], ["Ga", 0.6667, 0.3333, 0.2245], ["Ga", 0.8333, 0.6667, 0.2245], ["Ga", 0.8333, 0.1667, 0.2245], ["N", 0.1667, 0.6667, 0.2383], ["N", 0.3333, 1.0, 0.2383], ["N", 0.1667, 0.1667, 0.2383], ["N", 0.3333, 0.5, 0.2383], ["N", 0.5, 0.8333, 0.2383], ["N", 0.5, 0.3333, 0.2383], ["N", 0.6667, 0.6667, 0.2383], ["N", 0.8333, 1.0, 0.2383], ["N", 0.6667, 0.1667, 0.2383], ["N", 0.8333, 0.5, 0.2383], ["N", 0.0, 0.8333, 0.2383], ["N", 1.0, 0.3333, 0.2383], ["H", 0.3333, 1.0, 0.2603], ["H", 0.1667, 0.1667, 0.2603], ["H", 0.3333, 0.5, 0.2603], ["H", 0.5, 0.8333, 0.2603], ["H", 0.6667, 0.6667, 0.2603], ["H", 0.6667, 0.1667, 0.2603], ["H", 0.8333, 0.5, 0.2603], ["H", 0.0, 0.8333, 0.2603], ["H", 1.0, 0.3333, 0.2603], ["O", 0.5106, 0.5109, 0.647], ["Zr", 0.4693, 0.852, 0.6741], ["Zr", 0.5956, 0.9072, 0.9385], ["Zr", 0.4734, 0.1227, 0.9341], ["La", 0.2812, 0.889, 0.7389], ["La", 0.7069, 0.7217, 0.8791], ["N", 0.6504, 0.7245, 0.7932], ["La", 0.0533, 0.3057, 0.8658], ["O", 0.029, 0.5147, 0.9585], ["O", 0.7718, 0.1044, 0.9606], ["O", 0.9943, 0.1835, 0.8146], ["Zr", 0.1897, 0.5394, 0.6681], ["Zr", 0.199, 0.7056, 0.9484], ["O", 0.0101, 0.0056, 0.9627], ["O", 0.3349, 0.162, 0.9599], ["N", 0.1868, 0.3585, 0.6486], ["N", 0.7173, 0.8185, 0.9541], ["O", 0.214, 0.5592, 0.7557], ["N", 0.0447, 0.5602, 0.6465], ["O", 0.7767, 0.9212, 0.8494], ["Zr", 0.0248, 0.4424, 0.7354], ["O", 0.9131, 0.4514, 0.8845], ["N", 0.734, 0.0115, 0.7896], ["N", 0.2639, 0.4662, 0.8931], ["O", 0.9251, 0.5431, 0.7317], ["N", 0.2867, 0.7027, 0.7003], ["N", 0.9842, 0.9888, 0.6491], ["O", 0.4987, 0.4936, 0.9643], ["N", 0.3454, 0.6607, 0.8191], ["O", 0.573, 0.8025, 0.7056], ["La", 0.0595, 0.7435, 0.811], ["O", 0.7318, 0.6483, 0.7219], ["O", 0.3511, 0.1823, 0.6479], ["La", 0.844, 0.2896, 0.9301], ["O", 0.8189, 0.6325, 0.9669], ["O", 0.3524, 0.6908, 0.6435], ["La", 0.1632, 0.147, 0.9288], ["O", 0.1756, 0.6945, 0.9072], ["N", 0.6198, 0.0972, 0.9095], ["N", 0.0229, 0.8811, 0.9027], ["O", 0.1559, 0.1696, 0.8738], ["O", 0.1582, 0.7982, 0.8583], ["O", 0.3396, 0.3604, 0.8191], ["Zr", 0.3592, 0.3627, 0.6698], ["O", 0.8155, 0.6259, 0.913], ["Zr", 0.3449, 0.3139, 0.7346], ["Zr", 0.8696, 0.9604, 0.8103], ["O", 0.6102, 0.1856, 0.7867], ["N", 0.4751, 0.9991, 0.7039], ["Zr", 0.5415, 0.1822, 0.6781], ["O", 0.074, 0.8863, 0.7129], ["O", 0.8853, 0.1559, 0.8939], ["N", 0.5754, 0.8315, 0.8962], ["O", 0.5487, 0.5778, 0.8483], ["O", 0.7456, 0.2087, 0.843], ["O", 0.8785, 0.6385, 0.8517], ["La", 0.3491, 0.7121, 0.8688], ["O", 0.2768, 0.0997, 0.7459], ["O", 0.6509, 0.8743, 0.6482], ["Zr", 0.835, 0.2172, 0.7984], ["O", 0.5251, 0.4886, 0.9095], ["Zr", 0.9096, 0.815, 0.944], ["La", 0.8536, 0.4956, 0.6774], ["N", 0.4401, 0.9517, 0.9577], ["Zr", 0.3934, 0.6503, 0.7276], ["La", 0.6787, 0.0357, 0.7361], ["Zr", 0.9986, 0.6813, 0.8891], ["La", 0.231, 0.1216, 0.7964], ["Zr", 0.5248, 0.8173, 0.8008], ["O", 0.198, 0.3463, 0.9573], ["O", 0.1632, 0.1626, 0.6963], ["La", 0.4069, 0.3479, 0.8682], ["O", 0.7031, 0.2632, 0.7074], ["N", 0.4853, 0.4147, 0.7665], ["La", 0.1599, 0.9702, 0.6686], ["O", 0.0547, 0.9515, 0.8297], ["O", 0.8343, 0.6683, 0.649], ["Zr", 0.5668, 0.5039, 0.8081], ["O", 0.4654, 0.2944, 0.701], ["O", 0.0178, 0.3912, 0.694], ["N", 0.9557, 0.9052, 0.7723], ["N", 0.6473, 0.3137, 0.9542], ["Zr", 0.54, 0.147, 0.827], ["O", 0.3356, 0.1112, 0.9014], ["O", 0.7809, 0.5639, 0.7875], ["Zr", 0.6544, 0.496, 0.9418], ["Zr", 0.7806, 0.7139, 0.7623], ["Zr", 0.1719, 0.9938, 0.8682], ["La", 0.2055, 0.4454, 0.7982], ["Zr", 0.8169, 0.4318, 0.8459], ["O", 0.4687, 0.0021, 0.646], ["Zr", 0.3572, 0.5062, 0.9337], ["O", 0.5238, 0.9513, 0.8404], ["O", 0.3478, 0.1075, 0.8397], ["O", 0.97, 0.4434, 0.819], ["Zr", 0.6842, 0.0257, 0.8745], ["O", 0.8744, 0.0138, 0.7138], ["O", 0.2431, 0.9059, 0.7882], ["La", 0.7559, 0.7812, 0.6802], ["O", 0.4676, 0.8294, 0.7594], ["N", 0.3675, 0.6733, 0.9558], ["N", 0.6091, 0.36, 0.8359], ["N", 0.8741, 0.2832, 0.7575], ["La", 0.976, 0.1718, 0.6732], ["N", 0.6915, 0.3091, 0.6485], ["O", 0.1086, 0.8171, 0.9621], ["La", 0.6876, 0.374, 0.7494], ["N", 0.3421, 0.4671, 0.7063], ["O", 0.1535, 0.2372, 0.7568], ["Zr", 0.0516, 0.0352, 0.7345]]}, "definitions": "The barrier for holes is the channel's valence edge less the insulator's, and that for electrons is the insulator's conduction edge less the channel's. By our own rule, the glass's valence edge passes over one filled level for every 20 anions, which in oxides usually puts it 0.2 to 0.7 eV under the highest, and with nitrogen can put it further. Its conduction edge passes over up to as many empty levels that are spread over fewer than ten atoms.", "run_times": ["r²SCAN and HSE06 on the channel's crystal (4 atoms): 11 s on 16 vCPUs (Intel Xeon).", "melt, quench and vibrations of the glass with PET-MAD, 6 runs (98 atoms): 1,452 to 1,570 s each on 4 vCPUs (AMD EPYC).", "r²SCAN relaxation of the glass in the DFT code, 6 runs (98 atoms): 128 to 1,403 s each on 16 vCPUs (AMD EPYC, Intel Xeon).", "levels of the glass in the DFT code, once with HSE06 and twice with dielectric-dependent PBE0, 6 runs (98 atoms): 231 to 624 s each on 16 vCPUs (AMD EPYC, Intel Xeon).", "melt and quench of the insulator on the channel with PET-MAD, 10 runs (278 atoms): 641 to 1,676 s each on 16 vCPUs (AMD EPYC, Intel Xeon).", "r²SCAN relaxation of the stack in the DFT code, 10 runs (368 atoms): 458 to 799 s each on 16 vCPUs (AMD EPYC, Intel Xeon)."]}